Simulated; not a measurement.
{"formula": "CaSnSe2F", "space_group": "P4/nmm", "property": "orbital make-up of the electronic states", "method": {"name": "r²SCAN+rVV10, with Löwdin's projections of the states", "program": "our DFT code", "known_error": "In our tests on 61 crystals, our DFT code and VASP agreed within 0.05 eV on a centre and 1 point on a share nine times in ten, but another choice of orbitals often changes a share by 10 to 60% of itself, and typically moves a centre by 0.1 eV, or by 0.3 for an early metal's d and 0.7 for a metal's p."}, "notes": ["Our DFT code projects the states on free atoms' orbitals, made orthogonal by Löwdin's method, and our own script averages over energy, so counts and shares are approximate.", "A shell's centre is the mean energy of the middle 80% of its filled states, over all its element's atoms, and its marks are the means around their 10% and 90% points. Its count includes its share of the bonds, so a formally empty shell has one too.", "What a shell has below the lowest energy that is counted, as in the 2s bands of N, O and F, is left out, so its count can be short.", "Energies are from the Fermi level, and states are counted down to −12 eV, or −17 for Sn 5s. A shell may have gaps between its marks, so its centre is a mean and needn't be a level. Weight in a distant band can pull a mark far out, and the centre too.", "Densities of states are of both spins, and are converged to about 5%, except beside narrow peaks and in dips. Those at the Fermi level are averaged over about 0.1 eV, so beside a steep edge they take in its tail.", "The rest of the states lies in shells that aren't named, such as most elements' outer s, or in no orbital, as between the atoms. Most metals' empty p shells aren't projected on, so their neighbours' counts and shares take in part of that weight.", "The empty d shell of Ca is projected on for the shares, and not for the counts.", "The d shell of Ca is wide enough to take in part of the neighbours' states, so its weight at the Fermi level can be too high.", "These states are calculated without spin–orbit coupling, which would split Se 4p and Sn 5p."], "values": {"filled_shells": {"Sn 5s": {"electrons_per_atom": 1.5, "centre_eV": -6.94, "lower_mark_eV": -11.9, "upper_mark_eV": -1.4}, "Sn 5p": {"electrons_per_atom": 1.6, "centre_eV": -3.45, "lower_mark_eV": -5.4, "upper_mark_eV": -1.2}, "Se 4p": {"electrons_per_atom": 4.7, "centre_eV": -2.56, "lower_mark_eV": -5.6, "upper_mark_eV": -1.0}, "F 2p": {"electrons_per_atom": 5.8, "centre_eV": -5.68, "lower_mark_eV": -6.4, "upper_mark_eV": -4.8}}, "states_at_the_fermi_level_per_eV_per_atom": 0.12, "mean_states_per_eV_per_atom_in_ranges_from_the_fermi_level": {"−1.5 to 0 eV": 0.35, "−0.3 to 0 eV": 0.12, "0 to 0.3 eV": 0.13, "0 to 1.5 eV": 0.13}, "shares_at_the_fermi_level_percent": {"Se 4p": 46, "Sn 5s": 26, "Sn 5p": 21, "Ca 3d": 1, "the rest": 6}, "states_at_the_fermi_level_per_eV_per_atom_of_its_element": {"Ca 3d": 0.007, "Sn 5s": 0.15, "Sn 5p": 0.12, "Se 4p": 0.14, "F 2p": 0.002}}, "structure": {"origin_choice": 2, "cell": {"a": 3.875, "c": 14.801}, "sites": [["Ca", "2c", 0.25, 0.25, 0.0891], ["Sn", "2c", 0.25, 0.25, 0.6499], ["Se", "2c", 0.25, 0.25, 0.3962], ["Se", "2c", 0.25, 0.25, 0.8206], ["F", "2a", 0.75, 0.25, 0]], "relaxed_in": "r²SCAN+rVV10", "starting_structure": "a calculated one from the Alexandria database"}, "ground_state": {"method": "r²SCAN+rVV10", "program": "our DFT code", "energy_above_hull_meV_per_atom": 37, "magnetic_order": "none"}, "notes_on_the_results": {"notes": ["Within 1.5 eV of the Fermi level the density of states, per eV and atom and averaged over about 0.1 eV, is highest (0.68) at −0.85 eV. Within 1.5 eV of the Fermi level it is lowest (0.026) at the upper end of that range."]}, "run_times": {"this_property": ["Our DFT code, r²SCAN+rVV10 single point with density of states, 2 runs (10 atoms, 243 k-points, 1,445-point k-mesh for the density of states): 16 to 17 s each on 16 vCPUs (AMD EPYC).", "Of these, the runs added for the analysis of the shells (methods run: r²SCAN+rVV10) used 4.5 vCPU-minutes.", "Of these, the runs added for the analysis of the Fermi level (methods run: r²SCAN+rVV10) used 4.3 vCPU-minutes.", "A calculation may also rest on runs that weren't added for it."]}}